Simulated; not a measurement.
{"formula": "Cs3Ag2PdF9", "space_group": "P-3m1", "property": "refractive index and optical absorption", "method": {"name": "r²SCAN by independent particles, moved to HSE06's gap, without excitons, local fields, phonons or spin–orbit coupling", "program": "dft", "known_error": "In our tests on 54 crystals with direct gaps over 1.2 eV, it missed the refractive index measured below the gap by 3% on average, while Abbe numbers were about a quarter too high, and absorption near the edge was often only half the measured."}, "notes": ["The onsets share the error of HSE06's gap. We have no test on such crystals, and in our tests on nine compounds of Pd, Pt or Ir without moments, none an oxide, fluoride or chloride, HSE06 missed the measured gap by 0.3 eV on average, either way.", "The remaining notes are on the crystal's structure and ground state.", "r²SCAN puts Cu's and Ag's filled d levels too high, so such a compound's gap is typically 1 to 2 eV too narrow, and can close."], "caution": "Some of these results are doubtful; see the notes after them.", "values": {"refractive_index_at_long_wavelengths": 3.38, "electronic_permittivity": 11.4, "refractive_index_at_589_nm": 0.59, "refractive_index_at_589_nm_by_polarisation": {"across c": 0.69, "along c": 0.52}, "birefringence_at_long_wavelengths": 0.075, "birefringence_at_589_nm": 0.168, "abbe_number": null, "onset_of_direct_absorption_at_1_per_μm_eV": 0.64, "onset_above_band_gap_eV": 0.02, "onset_of_direct_absorption_at_10_per_μm_eV": 0.97, "direct_absorption_at_589_nm_per_μm": 36, "efficiency_of_an_ideal_solar_cell_0.5_μm_thick_by_direct_absorption_percent": 19.2}, "structure": {"cell": {"a": 6.274, "c": 7.679}, "sites": [["Cs", "1a", 0, 0, 0], ["Cs", "2d", "1/3", "2/3", 0.3134], ["Ag", "2d", "1/3", "2/3", 0.822], ["Pd", "1b", 0, 0, 0.5], ["F", "3e", 0.5, 0, 0], ["F", "6i", 0.1523, 0.8477, 0.6478]], "relaxed_in": "r²SCAN", "starting_structure": "a calculated one from the Alexandria database"}, "ground_state": {"method": "r²SCAN", "program": "dft", "energy_above_hull_meV_per_atom": 0, "magnetic_order": "none"}, "notes_on_the_results": {"notes": ["Every transition is moved up by 0.43 eV, which makes the least direct gap 0.62 eV, as in HSE06. That is also its band gap.", "The transition across r²SCAN's least direct gap, at L, is weak: its Kane energy 2|p|²/m is 0.07 eV, as a mean over polarisations (0.10 across c and 0.00 along c). No transition at that point up to 3.0 eV higher has a mean Kane energy of 1 eV.", "Some polarisation reaches 1 per μm at 0.63 eV, and at 0.79 eV all of them do, a spread of 0.16 eV. By axis, it is first reached at 0.63 eV across c and 0.79 eV along c.", "Up to 8 eV, the mean ε₂, smoothed by 0.1 eV, has peaks of 29 at 1.3 eV, 0.62 at 5.1 eV and 2.2 at 6.2 eV.", "Light of 589 nm lies above the direct gap, so the index there is the real part of a complex one, which we haven't tested and which can change fast with the wavelength. The mean index doesn't rise from 656 nm to 486, where it is 1.00 and 0.50, so it has no Abbe number.", "Sunlight (AM1.5G) offers 61.6 mA/cm² above the band gap of 0.62 eV, of which a film 500 nm thick on a mirror, with no reflection at its front, absorbs 59.9. With only the radiative loss of a perfect absorber with that gap, a film's efficiency would be 19.2%. That is as uncertain as the absorption near the edge.", "The shift exceeds the gap that it corrects, so the strength of the absorption near the edge is uncertain.", "Where absorption is strong near so narrow a direct gap, a small error in that gap changes the index greatly, even at long wavelengths. So the index, the permittivity and any birefringence may be far off."]}, "run_times": {"this_property": ["HSE06 single point with band energies, 2 runs (15 atoms, 72 k-points): 23 s (bands at 1 k-point) and 40 s (bands at 9 k-points) on 16 vCPUs (AMD EPYC).", "HSE06 single point (15 atoms, 72 k-points): 17 s on 16 vCPUs (AMD EPYC).", "r²SCAN single point with independent-particle optics (15 atoms, 144 k-points, 131 bands, k·p interpolation between the k-points): 69 s on 4 vCPUs (Intel Xeon).", "r²SCAN single point with independent-particle optics (15 atoms, 144 k-points, 1 k-point for the optics, 24 empty bands): 30 s on 4 vCPUs (Intel Xeon).", "Together these used 28 vCPU-minutes."]}}